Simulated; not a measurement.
{"formula": "SnGe2O6", "space_group": "C2/c", "property": "effective masses", "method": {"name": "r²SCAN without spin–orbit coupling or phonons, as the bare bands' conductivity masses, averaged over each edge's carriers at 300 K", "program": "The DFT code and BoltzTraP2 26.3.1", "known_error": "We have no test on bands as narrow as its holes', whose masses depend strongly on the functional, and whose real carriers often hop as small polarons, while in our tests the electrons' masses of 12 semiconductors were 8% off HSE06's."}, "notes": ["A carrier's mass is the harmonic mean over directions.", "The distance to the next band is the least at one k-point, among the states within 0.1 eV of the edge.", "Coordinates of k are in the reciprocal axes of the conventional cell.", "The remaining notes are on the crystal's structure and ground state.", "The gap in r²SCAN is typically 20 to 30% too narrow, by our tests."], "structure": {"cell": {"a": 9.997, "b": 9.059, "c": 5.605, "beta": 109.52}, "sites": [["Sn", "4e", 0, 0.1014, 0.25], ["Ge", "8f", 0.1981, 0.4127, 0.2431], ["O", "8f", 0.1124, 0.0701, 0.6366], ["O", "8f", 0.1307, 0.4911, 0.4616], ["O", "8f", 0.1508, 0.2291, 0.2041]], "relaxed_in": "r²SCAN", "starting_structure": "a calculated one from the Alexandria database"}, "values": {"electron_mass_mₑ": 0.35, "electron_masses_by_direction_mₑ": {"at 8° from the normal to the bc plane": 0.33, "along b": 0.36, "at 8° from c": 0.38}, "electron_density_of_states_mass_mₑ": 0.35, "effective_density_of_conduction_states_at_300_K_per_cm3": 5.1e+18, "conduction_bottom_at": "Γ", "distance_to_the_next_conduction_band_eV": 2.98, "hole_mass_mₑ": 3.7, "hole_masses_by_direction_mₑ": {"at 2° from the normal to the ab plane": 1.9, "along b": 5.3, "at 2° from a": 11}, "hole_density_of_states_mass_mₑ": 4.4, "effective_density_of_valence_states_at_300_K_per_cm3": 2.4e+20, "valence_top_at": "zone-boundary point k = (1, 0, 0)", "distance_to_the_next_valence_band_eV": 0.04}, "ground_state": {"method": "r²SCAN", "program": "dft", "energy_above_hull_meV_per_atom": 78, "magnetic_order": "none"}, "notes_on_the_results": {"notes": ["The remaining notes are on the crystal's structure and ground state.", "The crystal's relaxation began in space group P2_1/c with 36 atoms in the primitive cell, and ended within 0.03 Å of the higher symmetry of space group C2/c."]}, "run_times": {"this_property": ["r²SCAN single point with band energies, 5 runs (18 atoms, 36 k-points): from 10 s (bands at 76 k-points) to 18 s (bands at 320 k-points) on 16 vCPUs (AMD EPYC), summing to 74 s.", "r²SCAN single point with band energies (18 atoms, 36 k-points, bands at 41 k-points): 18 s on 4 vCPUs (AMD EPYC).", "BoltzTraP2, band interpolation and Boltzmann transport (18 atoms, 6 bands, 478 irreducible k-points): 37 s on 4 vCPUs (AMD EPYC).", "Together these used 23 vCPU-minutes."]}}